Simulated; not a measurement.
{"formula": "AuAsTe2", "space_group": "P2", "property": "electric field gradients and quadrupole couplings", "method": {"name": "r²SCAN+rVV10", "program": "dft", "known_error": "These runs use's own PAW data, which differ from the ground state's."}, "notes": ["The gradients are for atoms at rest. Vzz is the tensor's principal value of largest size. A coupling is the size of eQVzz/h, for the isotope's tabulated quadrupole moment Q (Stone, IAEA, INDC(NDS)-0833, 2021). A site's number counts its element's sites in the structure's order.", "Spin–orbit coupling is left out, which can move the gradients at and beside Au and Te. In our tests it moved some heavy elements' by next to nothing, and Bi's in Bi₂Se₃ by over half.", "The remaining notes are on the crystal's structure and ground state.", "Without spin–orbit coupling, a narrow gap in r²SCAN+rVV10 of a compound of Sb, Te, Hg or Tl can be too wide as well as too narrow."], "caution": "Some of these results are doubtful; see the notes after them.", "values": {"sites": {"Au": {"Vzz_1e21_V_per_m2": -41.4, "asymmetry": 0.38, "Vzz_axis": "towards a neighbouring Te", "isotope": "197Au", "quadrupole_coupling_size_MHz": 547, "highest_NQR_line_MHz": 280}, "As1": {"Vzz_1e21_V_per_m2": 3.65, "asymmetry": 0.44, "isotope": "75As", "quadrupole_coupling_size_MHz": 27.4, "highest_NQR_line_MHz": 14.2}, "As2": {"Vzz_1e21_V_per_m2": 4.41, "asymmetry": 0.86, "isotope": "75As", "quadrupole_coupling_size_MHz": 33.2, "highest_NQR_line_MHz": 18.5}, "Te1": {"Vzz_1e21_V_per_m2": 30.0, "asymmetry": 0.52}, "Te2": {"Vzz_1e21_V_per_m2": 32.1, "asymmetry": 0.25}}}, "structure": {"cell": {"a": 7.119, "b": 4.428, "c": 7.707, "beta": 97.41}, "sites": [["Au", "2e", 0.2164, 0, 0.5049], ["As", "1a", 0, 0.8527, 0], ["As", "1c", 0.5, 0.1253, 0], ["Te", "2e", 0.1893, 0.2677, 0.2075], ["Te", "2e", 0.3081, 0.7173, 0.7943]], "relaxed_in": "r²SCAN+rVV10", "starting_structure": "a calculated one from the Alexandria database"}, "ground_state": {"method": "r²SCAN+rVV10", "program": "dft", "energy_above_hull_meV_per_atom": 123, "magnetic_order": "none"}, "notes_on_the_results": {"notes": ["By Löwdin's projections in the DFT code, Au's d orbitals hold 9.76 electrons, and dxy + dx²−y² − (dxz + dyz)/2 − dz² is +0.17, with z along the axis of Vzz. These counts move charge from anions to cations, so they compare only between sites with like neighbours, and to about 0.03 electron. A positive imbalance makes Vzz more positive, but uneven p orbitals, which aren't counted, often outweigh it.", "The gradient at Au is less sure than the known error says. Those of linear gold(I) were 11 to 38% too small, and those of square-planar gold(III) up to 1.9 mm/s off, most of all where the measured one is near zero.", "Where the asymmetry is near 1, Vzz's sign and axis say little."]}, "run_times": {"this_property": ["r²SCAN+rVV10 single point with electric field gradients (8 atoms, 168 k-points): 18 s on 4 vCPUs (Intel Xeon).", "r²SCAN+rVV10 single point (8 atoms, 168 k-points): 69 s on 4 vCPUs (Intel Xeon).", "Together these used 5.8 vCPU-minutes."]}}